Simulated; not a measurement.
{"film": "Rh", "face": "Rh(100)", "precursor": "Rh(acac)(CO)2", "co_reactants": ["H2"], "abbreviations": {"Hacac": "acetylacetone (enol), C5H8O2", "acac": "acetylacetonate, C5H7O2"}, "about": "A calculated cycle of thermal atomic layer deposition (ALD), in growth on one face of the film itself, so it says nothing of nucleation on another material. Its values are calculated, and use a measurement only where they say so. The precursor and the process may never have been tried, and volatility wasn't calculated. * marks an adsorbed species, (g) a gas and (s) a solid. Formulas show which atoms are joined, and no multiple bonds.", "caveat": "In rev-vdW-DF2's tests of this slab with Cl, CO and an adatom, a finer k-mesh than the energies' moved an energy of adsorption by up to 0.01 eV (0.6%), a wider cell (where the site was the same) by 0.007 eV (0.4%), and more held layers by 0.02 eV (1.1%), where the percentages are of those energies' mean size.", "series": ["Thermal ALD on Rh(100) with H2, in which the metal's precursor changes", "Thermal ALD on Rh(100) from Rh(acac)(CO)2, in which the co-reactant changes", "Thermal ALD from Rh(acac)(CO)2 and H2, in which the film or its face changes"], "conditions": "Rh(acac)(CO)2 at 10 Pa for 2 s, then H2 at 100 Pa for 10 s, each followed by 5 s in vacuum.", "method": {"slab": "The slab was cut from the crystal at rev-vdW-DF2's lattice (a = 3.811 Å), and is 7.6 Å thick, with its lowest 60% of atoms held. In rev-vdW-DF2 its surface energy is 14% above that of the lowest face that was tried, (111).", "dft": "Plane-wave PAW DFT in our DFT code. Each adsorbed fragment and each step was calculated alone on a slab about 11 to 14 Å wide. Learned potentials proposed poses and paths, and rev-vdW-DF2 gave the structures and the adsorbates' harmonic vibrations. r²SCAN+rVV10, optB88-vdW and RPBE are single points on those. optB88-vdW is close kin to rev-vdW-DF2, so their agreement shows little. RPBE has no dispersion, and can leave a molecule unbound on those structures, which acts as a false barrier to its landing, so its kinetics means little for bulky precursors.", "network": "The steps were listed by rule: the loss of each ligand, the scissions of small fragments, chosen transfers of H and of ligands, and the ways to volatile products. A step outside that list may be faster. A metal complex or silane that any of our cycles doses is taken only in the pose in which it lands, even where a step makes it on the face. Some have a form that is lower by 0.2 to about 2 eV, so such a step can be far too slow. A larger ligand breaks down only by the one or two routes that a rough search with the learned potential PET-MAD found easiest, and takes H in one order. That choice matters: for one Ru precursor, adding other cycles' carbon fragments cut the growth 7 to 600 times, and the precursor's own deposition thousands of times.", "rates": "Harmonic transition-state theory, on the adsorbates' own modes less a saddle's lowest, with those under 50 cm⁻¹ raised to that, and ideal gases with their full entropy. There's no tunnelling, and equivalent paths count once. Diffusion and a molecule's landing in its adsorbed state are assumed to have no barrier. An atom joins or leaves a solid, with no barrier, as a bare adatom. On a flat face a lone one usually lies well above the solid, so the last ligand may leave more easily at a real step or island. A metal atom can also do so with one of the face's O, as at a kink, and in a further run with one halogen. Either can give etching, which may or may not be real. Where DFT's layers of a compound film's own elements, or of Al or Zn, gather into islands, atoms also pass straight between those and the solids, which can speed etching as well as growth, though a step's values are a lone adatom's. Other atoms first have to leave theirs.", "simulation": "Our own mean-field rate equations, with 15 sites a nm² and nothing fitted to measurements, ran from the clean face for up to 100 cycles. Residues can go on building up for thousands, so even a growth that isn't marked as still changing may later fall, or stop. By-products never return, one with a metal, Si or B but no C or H leaves no faster than its vapour pressure in that functional allows (where it isn't also a reactant, and the calculated solids and 100 Pa of O2 can make it up; RPBE's is often many powers of ten above the others', and can give false etching), and the face keeps its structure. In a cycle, residues stay on top and block the face, and a solid that their chemical potentials favour is only noted. The precursor was also run by itself, on the steps that all its cycles on this face share, and once more with its metal's carbides, nitrides, oxides and phosphides free to grow and one atomic layer of the film within reach. Any carbon of its own can also become graphite, with no barrier, in a third such run, and in no other. In those three its own O, and its N except on a nitride, are crowded as its other fragments are. No other solid has a surface of its own, so the model can miss the growth of an oxide that ends a real window. The cycles ended sooner only where they repeated exactly, or were very slow to integrate. Any others are marked as still changing if their deposit varied by over 5% plus 0.005 atoms a nm² in the last 30, unless they swing. A swing's mean can depend on the time steps. Bare foreign adatoms that are under 1e-20 a site name no solid, unless the face also holds islands of them, or bare carbon chains.", "crowding": "A fragment's binding weakens as in DFT's layers of it, or of one with the same two or more atoms other than H, and steeply beyond the densest, which a small cell can make too sharp for a large ligand. Any other, and NH3, is raised by the layer's spreading pressure times its van der Waals footprint, and if it's volatile by at most its binding. Any attraction in DFT's layers is left out, unless single atoms gather into islands. A gas with a calculated vapour pressure counts as volatile above 1e-4 Pa, a sharp switch that can itself start or stop the growth. Only this cycle's own layers lend their curves, so another cycle on this face may crowd the same fragment differently. A molecule that may lie on top of the layer takes almost no room, so one that evaporates slowly can pile up past a layer. A metal complex's saddle is raised as its reactants are, and any other by the mean of its two sides. There are no hydrogen bonds between unlike species, so NH3 and H2O are hindered too much. In 5678 of our rev-vdW-DF2 calculations of a fragment or a saddle in a layer of another, made after this rule was chosen, the mean rise was 0.52 eV, and 0.80 eV by this rule, whose mean error was 0.50 eV (77% of the rises' mean size). 40% of those layers were of O, CO, Cl or F, and 75% on pure metals. A full layer can jam, since a step's products need their whole size in it, which can give a false lack of growth. Growth can be very sensitive to those sizes: making one residue 7% smaller cut one cycle's a hundredfold, and giving fragments that differ only in H their own sizes, in place of one, moved some onsets by over 200 K, in several functionals alike. The model also assumes that H crowds only H, that bare metal atoms crowd only each other, that a co-reactant's own O, N, halogen, Si, B, Al or Zn species crowd only each other (but for O beside a halide or oxide precursor), and that all the rest crowd each other. In DFT's layers those groups do crowd each other. The assumption stands in for a real layer's defects and for reactions on top of it, so the groups' amounts can add up to more than a real face holds. One further run has a single group. Where a layer was calculated in two cells, and its lone fragment binds more strongly in the wider one than in the narrower, that gain is left out, as is any smaller repulsion."}, "checks_against_measurements": ["This model missed our pass mark against published processes (70% of each outcome right, and temperatures within 50 K, better than guessing their median and 75% in order). So did an earlier version, whose cases guided its changes. It ran at its own doses, on flat faces, and is fitted to no case, but wasn't built blind to any. Growth counted, self-limited or not, at any temperature that the paper tried, unless one foreign solid stayed favoured. The figures are rev-vdW-DF2's. Its new cases are too few for a pass. Of 6 processes that grew the metal, it grew it in 3, but all of those are just old cases with one more dose. In 6 that grew an oxide or a nitride, it grew no metal, but nothing else either. For 7 precursors, its temperatures of decomposition were a mean 219 K from the published ones (42% of the absolute temperature; +162 K with its sign), or 120 K (23%; +40 K) if their carbon can become graphite, against 85 K for guessing their median. Many of the published ones are only upper bounds, and one is disputed. On the old cases, which are no test of the changes, it grew the metal in 19 of the 24 that did (RPBE in 4, and rev-vdW-DF2 in 2 if every adsorbate crowds every other), and wrongly in 3 of the 11 that didn't. It was off by 78 K (16%; +58 K) in 18 lowest reported temperatures of growth, against 47 K for guessing, and by 267 K (50%; +255 K) in 8 of decomposition, or 126 K (24%; +37 K) with graphite, against 86 K. Temperatures outside 50 to 650 °C count as those ends, and without graphite 9 of the 15 precursors didn't decompose below 650 °C. Most of the processes that grew the metal burn the ligands of Ru, Rh or Ir, and none confirms the model's growth from a chloride, or of a silicide or an aluminide.", "The model also missed our pass mark on published processes for Co, Cu, Ni, Pt, W and four nitrides, with no silicide or aluminide among them. They were listed beforehand, but the model was then changed after runs on closely related cycles, and a few weren't calculated. In rev-vdW-DF2 it grew the metal in 13 of 15 that did (7 if every adsorbate crowds every other, and 4 in RPBE), though two of those were only a Cu precursor's own decomposition. The count stayed at 13 until more of nitrogen's steps were added, which made it 14, but that came after these results had been seen, so the gain is no test. It grew the metal in just 2 of 12 more that had been set aside as poorer tests. It grew a conducting nitride in 2 of 10 that did, and only from 450 °C. Of 28 that gave an oxide, another nitride or nothing, it wrongly grew the conductor in 11 (4 with that crowding), and nothing in 14. With O₂ or O₃ as the only co-reactant, all 12 processes of Co, Cu, Ni and W really gave oxides, but it gave the metal in 7. It was off by a mean 122 K (23% of the absolute temperature; +89 K with its sign) in 11 lowest reported temperatures of growth, most of all on the nitrides, against 79 K for guessing their median. In 11 temperatures of decomposition, many only bounds and none on Cu or Ni, it was off by 264 K (51%; +264 K), or 135 K (26%; +84 K) with graphite, against 66 K. Those figures count as 650 °C the 2 that didn't grow below that, and the 7 that didn't decompose (1 with graphite).", "Against the tabulated enthalpies of 26 whole reactions of 12 precursors (halides, carbonyls and RuO₄), for each molecule of precursor, the mean absolute error was 1.57 eV (47% of the mean size) in rev-vdW-DF2, 1.59 (47%) in r²SCAN+rVV10, 1.94 (57%) in optB88-vdW and 1.76 (52%) in RPBE. Every one was too far uphill in every method, so the methods' spread doesn't show this error. VASP repeated three of them in all but RPBE, and was a further 0.05 to 0.36 eV uphill (2% to 13% of the error). In rev-vdW-DF2, 93 differences between them of over 0.3 eV (5.1 on average) were 15% off, and 95% had the right sign. So rev-vdW-DF2 missed our pass mark (0.5 eV and 15%). For 3 that burn two precursors' ligands, the mean absolute error was 5.53 eV (8.9% of the mean size) in rev-vdW-DF2, 4.46 (7.1%) in r²SCAN+rVV10, 5.67 (9.1%) in optB88-vdW and 4.88 (7.8%) in RPBE. So rev-vdW-DF2 missed our pass mark (the same).", "Against 15 barriers of small molecules on Ru, Rh, Ir and NiAl, derived from measurements (three are those of functionals that match molecular beams, one of them RPBE), the mean absolute error was 0.41 eV (46% of the mean size) in rev-vdW-DF2, 0.50 (55%) in r²SCAN+rVV10, 0.35 (39%) in optB88-vdW and 0.16 (18%) in RPBE. On average rev-vdW-DF2 put the 7 from the gas 0.56 eV (77%) too low, the 5 splittings on the surface 0.29 eV (31%) too low and the 3 recombinations 0.28 eV (22%) too high. In rev-vdW-DF2, 29 differences between them of over 0.2 eV (0.87 on average) were 58% off, and 86% had the right sign. So rev-vdW-DF2 missed our pass mark (0.2 eV and 25%, with differences under 50% off and 85% right in sign). RPBE met it. Trends between faces are barely tested. No measured case had a halogen, a precursor or a large ligand, or was on Mo or a silicide.", "Against 9 binding energies of H, O and small molecules on Ru, Rh and Ir, derived from measurements, the mean absolute error was 0.33 eV (29% of the mean size) in rev-vdW-DF2, 0.49 (43%) in r²SCAN+rVV10, 0.33 (29%) in optB88-vdW and 0.29 (25%) in RPBE. In rev-vdW-DF2, all of them were too strong. RPBE's error is mostly that of NH₃ and two alkanes, which it binds too weakly or not at all. In rev-vdW-DF2, 7 differences between them of over 0.2 eV (0.61 on average) were 25% off, and 100% had the right sign. So rev-vdW-DF2 missed our pass mark (0.2 eV and 25%, with differences under 50% off and 85% right in sign). Trends between faces are barely tested. No measured case had a halogen, a precursor or a large ligand, or was on Mo or a compound."], "this_network": {"fragments": 53, "steps": {"with a saddle": 78, "with no saddle on their lowest proposed path": 1}, "layers": 11}, "how_steps_are_given": "Each functional's list is the reaction energy and the barrier (electronic, in eV), and log10 of the rate constant per second at 200, 300 and 400 °C. All are for the bare face, and count from reactants that lie apart, so crowding changes them. A rate is the constant times each reactant's coverage, and a landing's is for one site at its dose's pressure. The bonds and the prefactor are rev-vdW-DF2's, and the prefactor goes with the electronic barrier at 300 °C. The lists of fastest steps rank only scissions, chosen transfers and desorption, and not additions or most other reverse steps, which may be faster.", "cycle": {"simulation": "rev-vdW-DF2's at 275 °C", "outcome": "self-limited growth", "its last cycle's balance for each Rh atom, to two figures, without traces but with side reactions, which an endless supply of gas can make huge": "Rh(acac)(CO)2(g) + 2.4 H2(g) → Rh(s) + 4 CO(g) + 2.9 CH4(g)", "route": "One closed route along that cycle's net flows, for one unit of Rh. Others run beside it, so its net reaction needn't be the balance.", "net": {"reaction": "Rh(acac)(CO)2(g) + 5/2 H2(g) → Rh(s) + 4 CO(g) + 3 CH4(g)", "electronic energy, and free energy at 200, 300 and 400 °C with each gas at 1 bar, in eV": {"rev-vdW-DF2": [1.28, -1.34, -1.89, -2.42], "r²SCAN+rVV10": [1.31, -1.31, -1.86, -2.39], "optB88-vdW": [1.18, -1.44, -1.99, -2.52], "RPBE": [0.47, -2.14, -2.69, -3.22]}, "agreement": "The functionals agree on the sign at 300 °C, where they differ by up to 0.83 eV, or 39% of its mean size.", "by_other_methods": {"about": "Enthalpy at 298 K, partly from measurement. The gases and the solid's free atoms are in each method, in Gaussians, with rev-vdW-DF2's vibrations. The atoms condense by their elements' measured enthalpies of sublimation (CRC Handbook, 2000), and a compound forms from its elements in rev-vdW-DF2. It has no spin–orbit coupling, whose lowering of a heavy atom would put deposition further downhill. No rate or simulation uses it. Against the tabulated enthalpies of 12 reductions of gaseous halides and oxides by H₂, the mean absolute error was 0.46 eV (20% of the mean size) in ωB97M-V, 0.55 (23%) in ωB97M(2) and 0.35 (15%) in CCSD(T). So ωB97M-V missed our pass mark (0.5 eV and 15%). On the 26 reactions by which the slabs' methods were checked, the mean absolute error was 0.72 eV (21% of the mean size) in ωB97M-V, 0.85 (25%) in ωB97M(2) and 0.32 (9.4%) in CCSD(T). On the 3 that burn ligands, the mean absolute error was 1.68 eV (2.7% of the mean size) in ωB97M-V, 1.68 (2.7%) in ωB97M(2) and 0.32 (2.1%) in CCSD(T) (on the 1 that gave a value). No scored case had Rh or Ir.", "enthalpy_at_25_°C_eV": {"CCSD(T)": -0.34, "ωB97M-V": -0.63, "ωB97M(2)": -0.1}}}, "doses": [{"dose": "Rh(acac)(CO)2", "sum": "Rh(acac)(CO)2(g) → Rh(s) + 4 CO(g) + 7/2 H2(g) + 3 C*", "steps": [{"step": "Rh(acac)(CO)2(g) → Rh(acac)(CO)2*", "rev-vdW-DF2": [-4.09, 0.0, 3.7, 3.7, 3.6], "r²SCAN+rVV10": [-4.88, 0.0, 3.7, 3.7, 3.6], "optB88-vdW": [-4.0, 0.0, 3.7, 3.7, 3.6], "RPBE": [-1.32, 0.0, 3.7, 3.7, 3.6]}, {"step": "Rh(acac)(CO)2* → Rh(CH3C(O)CHC(CH2)O)(CO)2* + H*", "rev-vdW-DF2": [-0.14, 0.5, 9.2, 9.9, 10.5], "r²SCAN+rVV10": [-0.26, 0.51, 9.1, 9.9, 10.4], "optB88-vdW": [-0.08, 0.53, 8.9, 9.7, 10.3], "RPBE": [0.04, 0.44, 9.8, 10.5, 10.9], "bonds_at_the_saddle": "C–H 1.44 Å", "log10_prefactor": 14.3}, {"step": "Rh(CH3C(O)CHC(CH2)O)(CO)2* → Rh(CO)2* + CH3C(O)CHC(CH2)O*", "rev-vdW-DF2": [-0.14, 0.44, 8.7, 9.5, 10.0], "r²SCAN+rVV10": [-0.13, 0.46, 8.5, 9.3, 9.9], "optB88-vdW": [-0.14, 0.41, 8.9, 9.7, 10.2], "RPBE": [-0.19, 0.38, 9.3, 10.0, 10.5], "bonds_at_the_saddle": "Rh–O 2.69 Å", "log10_prefactor": 13.3}, {"step": "CH3C(O)CHC(CH2)O* → CH2C(O)CHC(CH2)O* + H*", "rev-vdW-DF2": [-0.44, 0.26, 11.3, 11.6, 11.8], "r²SCAN+rVV10": [-0.57, 0.2, 12.0, 12.2, 12.3], "optB88-vdW": [-0.39, 0.34, 10.5, 10.9, 11.2], "RPBE": [-0.29, 0.38, 10.1, 10.6, 10.9], "bonds_at_the_saddle": "C–H 1.41 Å", "log10_prefactor": 13.9}, {"step": "CH2C(O)CHC(CH2)O* → CH2C(O)CHC(CH)O* + H*", "rev-vdW-DF2": [0.24, 0.77, 6.3, 7.6, 8.4], "r²SCAN+rVV10": [0.24, 0.81, 6.0, 7.2, 8.1], "optB88-vdW": [0.32, 0.86, 5.4, 6.8, 7.8], "RPBE": [0.25, 0.78, 6.3, 7.5, 8.4], "bonds_at_the_saddle": "C–H 1.61 Å", "log10_prefactor": 14.3}, {"step": "CH2C(O)CHC(CH)O* → CH2C(O)CHC(C)O* + H*", "rev-vdW-DF2": [-0.04, 0.64, 8.2, 9.2, 9.9], "r²SCAN+rVV10": [-0.04, 0.69, 7.6, 8.7, 9.5], "optB88-vdW": [0.03, 0.71, 7.4, 8.6, 9.4], "RPBE": [-0.2, 0.48, 9.8, 10.6, 11.1], "bonds_at_the_saddle": "C–H 1.42 Å", "log10_prefactor": 14.8}, {"step": "CH2C(O)CHC(C)O* → CH2C(O)CHCO* + C*", "rev-vdW-DF2": [-1.03, 0.89, 4.2, 5.8, 6.9], "r²SCAN+rVV10": [-1.3, 0.89, 4.2, 5.8, 6.9], "optB88-vdW": [-0.93, 0.95, 3.6, 5.3, 6.5], "RPBE": [-0.67, 1.0, 3.0, 4.8, 6.1], "bonds_at_the_saddle": "C–C 1.82 Å", "log10_prefactor": 13.6}, {"step": "CH2C(O)CHCO* → CHC(O)CHCO* + H*", "rev-vdW-DF2": [0.38, 0.96, 4.5, 6.1, 7.2], "r²SCAN+rVV10": [0.39, 1.02, 3.9, 5.6, 6.7], "optB88-vdW": [0.45, 1.05, 3.6, 5.3, 6.5], "RPBE": [0.35, 0.94, 4.8, 6.3, 7.3], "bonds_at_the_saddle": "C–H 1.59 Å", "log10_prefactor": 14.5}, {"step": "CHC(O)CHCO* → CC(O)CHCO* + H*", "rev-vdW-DF2": [0.04, 0.68, 7.7, 8.8, 9.6], "r²SCAN+rVV10": [0.02, 0.72, 7.3, 8.5, 9.3], "optB88-vdW": [0.1, 0.74, 7.0, 8.3, 9.1], "RPBE": [-0.12, 0.53, 9.3, 10.1, 10.7], "bonds_at_the_saddle": "C–H 1.46 Å", "log10_prefactor": 14.8}, {"step": "CC(O)CHCO* → OCCHCO* + C*", "rev-vdW-DF2": [-0.56, 0.8, 5.5, 7.0, 8.0], "r²SCAN+rVV10": [-0.67, 0.82, 5.3, 6.8, 7.9], "optB88-vdW": [-0.52, 0.84, 5.2, 6.7, 7.8], "RPBE": [-0.46, 0.9, 4.5, 6.1, 7.3], "bonds_at_the_saddle": "C–C 2.14 Å", "log10_prefactor": 14.0}, {"step": "Rh(CO)2* → Rh(CO)* + CO*", "rev-vdW-DF2": [0.14, 0.18, 10.3, 10.6, 10.8], "r²SCAN+rVV10": [0.11, 0.11, 11.1, 11.3, 11.4], "optB88-vdW": [0.18, 0.22, 9.9, 10.2, 10.5], "RPBE": [0.23, 0.35, 8.6, 9.2, 9.6], "bonds_at_the_saddle": "Rh–O 3.03 Å", "log10_prefactor": 12.2}, {"step": "OCCHCO* → CHCO* + CO*", "rev-vdW-DF2": [-0.97, 0.23, 11.4, 11.8, 12.1], "r²SCAN+rVV10": [-0.96, 0.31, 10.6, 11.2, 11.5], "optB88-vdW": [-0.96, 0.26, 11.1, 11.6, 11.9], "RPBE": [-1.18, 0.07, 13.0, 13.1, 13.1], "bonds_at_the_saddle": "C–C 1.78 Å", "log10_prefactor": 13.9}, {"step": "CHCO* → CO* + CH*", "rev-vdW-DF2": [-1.21, 0.3, 10.0, 10.5, 10.9], "r²SCAN+rVV10": [-1.34, 0.27, 10.3, 10.7, 11.1], "optB88-vdW": [-1.17, 0.36, 9.4, 10.0, 10.4], "RPBE": [-1.23, 0.3, 10.0, 10.5, 10.8], "bonds_at_the_saddle": "C–C 1.59 Å", "log10_prefactor": 13.1}, {"step": "Rh(CO)* → Rh* + CO*", "rev-vdW-DF2": [-0.11, 0.23, 10.5, 11.0, 11.3], "r²SCAN+rVV10": [-0.09, 0.24, 10.4, 10.9, 11.2], "optB88-vdW": [-0.16, 0.17, 11.1, 11.5, 11.7], "RPBE": [-0.18, 0.12, 11.7, 11.9, 12.1], "bonds_at_the_saddle": "Rh–C 2.56 Å", "log10_prefactor": 13.0}, {"step": "CO* → CO(g)", "times": "4", "rev-vdW-DF2": [2.12, 2.12, -6.1, -2.3, 0.3], "r²SCAN+rVV10": [2.33, 2.33, -8.4, -4.2, -1.3], "optB88-vdW": [2.06, 2.06, -5.5, -1.8, 0.7], "RPBE": [1.66, 1.66, -1.3, 1.7, 3.7], "log10_prefactor": 16.3}, {"step": "CH* → C* + H*", "rev-vdW-DF2": [-0.2, 0.64, 7.6, 8.6, 9.3], "r²SCAN+rVV10": [-0.31, 0.61, 8.0, 9.0, 9.6], "optB88-vdW": [-0.14, 0.74, 6.7, 7.8, 8.7], "RPBE": [-0.11, 0.73, 6.7, 7.9, 8.7], "bonds_at_the_saddle": "C–H 1.39 Å", "log10_prefactor": 14.3}, {"step": "2 H* → H2*, with no saddle by assumption", "times": "7/2", "note": "Many starts of H2* fell apart as they relaxed on the learned potential PET-MAD, so the simulation lets it split and rejoin with no saddle, beside any path that has one. DFT didn't test that.", "reaction_energy_eV": {"rev-vdW-DF2": 0.99, "r²SCAN+rVV10": 1.2, "optB88-vdW": 0.89, "RPBE": 0.8}}, {"step": "H2* → H2(g)", "times": "7/2", "rev-vdW-DF2": [0.05, 0.05, 11.3, 11.2, 11.2], "r²SCAN+rVV10": [0.08, 0.08, 11.0, 11.0, 11.0], "optB88-vdW": [0.07, 0.07, 11.1, 11.1, 11.1], "RPBE": [-0.05, 0.0, 12.4, 12.1, 11.9], "log10_prefactor": 11.7}, {"step": "Rh* → Rh(s)", "reaction_energy_eV": {"rev-vdW-DF2": -0.83, "r²SCAN+rVV10": -0.84, "optB88-vdW": -0.76, "RPBE": -0.67}}]}, {"dose": "H2", "sum": "6 H2(g) + 3 C* → 3 CH4(g)", "steps": [{"step": "H2(g) → H2*", "times": "6", "rev-vdW-DF2": [-0.05, 0.0, 5.8, 5.7, 5.7], "r²SCAN+rVV10": [-0.08, 0.0, 5.8, 5.7, 5.7], "optB88-vdW": [-0.07, 0.0, 5.8, 5.7, 5.7], "RPBE": [0.05, 0.05, 5.8, 5.7, 5.7]}, {"step": "H2* → 2 H*, with no saddle by assumption", "times": "6", "note": "Many starts of H2* fell apart as they relaxed on the learned potential PET-MAD, so the simulation lets it split and rejoin with no saddle, beside any path that has one. DFT didn't test that.", "reaction_energy_eV": {"rev-vdW-DF2": -0.99, "r²SCAN+rVV10": -1.2, "optB88-vdW": -0.89, "RPBE": -0.8}}, {"step": "C* + H* → CH*", "times": "3", "rev-vdW-DF2": [0.2, 0.85, 4.3, 5.8, 6.9], "r²SCAN+rVV10": [0.31, 0.92, 3.6, 5.2, 6.4], "optB88-vdW": [0.14, 0.87, 4.0, 5.6, 6.7], "RPBE": [0.11, 0.84, 4.4, 5.9, 7.0], "bonds_at_the_saddle": "C–H 1.39 Å", "log10_prefactor": 13.3}, {"step": "CH* + H* → CH2*", "times": "3", "rev-vdW-DF2": [0.77, 0.79, 4.3, 5.9, 7.0], "r²SCAN+rVV10": [0.81, 0.84, 3.8, 5.5, 6.7], "optB88-vdW": [0.76, 0.81, 4.3, 5.8, 6.9], "RPBE": [0.74, 0.77, 4.6, 6.1, 7.2], "bonds_at_the_saddle": "C–H 1.42 Å", "log10_prefactor": 12.8}, {"step": "CH2* + H* → CH3*", "times": "3", "rev-vdW-DF2": [0.22, 0.56, 6.2, 7.5, 8.3], "r²SCAN+rVV10": [0.33, 0.67, 5.1, 6.5, 7.5], "optB88-vdW": [0.08, 0.45, 7.4, 8.4, 9.2], "RPBE": [0.04, 0.42, 7.6, 8.6, 9.3], "bonds_at_the_saddle": "C–H 1.66 Å", "log10_prefactor": 12.4}, {"step": "CH3* + H* → CH4*", "times": "3", "rev-vdW-DF2": [0.12, 0.59, 7.1, 8.3, 9.2], "r²SCAN+rVV10": [0.27, 0.69, 6.1, 7.5, 8.4], "optB88-vdW": [0.0, 0.57, 7.4, 8.5, 9.3], "RPBE": [-0.28, 0.46, 8.5, 9.4, 10.1], "bonds_at_the_saddle": "C–H 1.53 Å", "log10_prefactor": 13.5}, {"step": "CH4* → CH4(g)", "times": "3", "rev-vdW-DF2": [0.15, 0.15, 11.0, 11.2, 11.2], "r²SCAN+rVV10": [0.22, 0.22, 10.3, 10.6, 10.7], "optB88-vdW": [0.2, 0.2, 10.6, 10.8, 10.9], "RPBE": [-0.13, 0.0, 13.0, 13.1, 13.1], "log10_prefactor": 12.5}]}]}, "competing_reactions": {"fastest_steps_of_each_reactant_and_ligand": {"Rh(acac)(CO)2*": [{"step": "Rh(acac)(CO)2* → Rh(acac)(CO)* + CO*", "rev-vdW-DF2": [-0.08, 0.23, 10.5, 10.9, 11.2], "r²SCAN+rVV10": [-0.06, 0.2, 10.8, 11.1, 11.4], "optB88-vdW": [-0.08, 0.22, 10.6, 11.0, 11.3], "RPBE": [-0.21, 0.2, 10.8, 11.2, 11.4], "bonds_at_the_saddle": "Rh–C 2.75 Å", "log10_prefactor": 12.9}, {"step": "Rh(acac)(CO)2* → Rh(CH3C(O)CHC(CH2)O)(CO)2* + H*", "values": "as above"}, {"step": "Rh(acac)(CO)2* → Rh(CO)2* + acac*", "rev-vdW-DF2": [0.15, 1.06, 2.7, 4.7, 6.0], "r²SCAN+rVV10": [0.22, 1.09, 2.3, 4.4, 5.8], "optB88-vdW": [0.14, 0.96, 3.7, 5.5, 6.8], "RPBE": [-0.12, 0.77, 5.7, 7.2, 8.2], "bonds_at_the_saddle": "Rh–O 2.65 Å", "log10_prefactor": 14.0}, {"step": "Rh(acac)(CO)2* → Rh(acac)(CO)2(g)", "rev-vdW-DF2": [4.09, 4.09, -23.7, -16.1, -10.8], "r²SCAN+rVV10": [4.88, 4.88, -32.2, -23.1, -16.7], "optB88-vdW": [4.0, 4.0, -22.8, -15.3, -10.1], "RPBE": [1.32, 1.32, 5.7, 8.2, 9.9], "log10_prefactor": 19.8}], "H2*": [{"step": "H2* → 2 H*", "note": "Its lowest proposed path had no saddle. Any further barrier is the height of a pose on that path over the lowest one.", "rev-vdW-DF2": [-0.99, 0.01, 12.6, 12.7, 12.8], "r²SCAN+rVV10": [-1.2, 0.03, 12.4, 12.5, 12.6], "optB88-vdW": [-0.89, 0.01, 12.6, 12.7, 12.8], "RPBE": [-0.8, 0.0, 13.0, 13.1, 13.1], "log10_prefactor": 12.8}, {"step": "H2* → H2(g)", "values": "as above"}], "acac*": [{"step": "acac* → CH3C(O)CHC(CH2)O* + H*", "rev-vdW-DF2": [-0.43, 0.29, 10.1, 10.4, 10.6], "r²SCAN+rVV10": [-0.61, 0.18, 11.2, 11.3, 11.4], "optB88-vdW": [-0.36, 0.39, 9.0, 9.5, 9.8], "RPBE": [-0.03, 0.65, 6.2, 7.2, 7.9], "bonds_at_the_saddle": "C–H 1.43 Å", "log10_prefactor": 12.9}], "CO*": [{"step": "CO* → CO(g)", "values": "as above"}, {"step": "CO* → C* + O*", "rev-vdW-DF2": [0.24, 2.0, -8.6, -5.0, -2.5], "r²SCAN+rVV10": [0.05, 2.01, -8.7, -5.1, -2.5], "optB88-vdW": [0.37, 2.13, -10.0, -6.1, -3.4], "RPBE": [0.64, 2.31, -11.9, -7.7, -4.8], "bonds_at_the_saddle": "C–O 1.87 Å", "log10_prefactor": 12.6}]}, "the_precursor_alone": {"about": "One dose and purge of the precursor on the clean face at 400 °C, in rev-vdW-DF2's simulation.", "gases_given_off_less_taken_up_per_nm2": {"CO(g)": 16, "H2(g)": 14, "Rh(acac)(CO)2(g)": -3.9}, "left_on_each_nm2": {"C*": 12}, "one_of_its_routes": "Rh(acac)(CO)2(g) → Rh(s) + 4 CO(g) + 7/2 H2(g) + 3 C*", "steps": [{"step": "Rh(acac)(CO)2(g) → Rh(acac)(CO)2*", "values": "as above"}, {"step": "Rh(acac)(CO)2* → Rh(CH3C(O)CHC(CH2)O)(CO)2* + H*", "values": "as above"}, {"step": "Rh(CH3C(O)CHC(CH2)O)(CO)2* → Rh(CO)2* + CH3C(O)CHC(CH2)O*", "values": "as above"}, {"step": "CH3C(O)CHC(CH2)O* → CH2C(O)CHC(CH2)O* + H*", "values": "as above"}, {"step": "CH2C(O)CHC(CH2)O* → CH2C(O)CHC(CH)O* + H*", "values": "as above"}, {"step": "CH2C(O)CHC(CH)O* → CH2C(O)CHC(C)O* + H*", "values": "as above"}, {"step": "CH2C(O)CHC(C)O* → CH2C(O)CHCO* + C*", "values": "as above"}, {"step": "CH2C(O)CHCO* → CHC(O)CHCO* + H*", "values": "as above"}, {"step": "CHC(O)CHCO* → CC(O)CHCO* + H*", "values": "as above"}, {"step": "CC(O)CHCO* → OCCHCO* + C*", "values": "as above"}, {"step": "Rh(CO)2* → Rh(CO)* + CO*", "values": "as above"}, {"step": "OCCHCO* → CHCO* + CO*", "values": "as above"}, {"step": "CHCO* → CO* + CH*", "values": "as above"}, {"step": "Rh(CO)* → Rh* + CO*", "values": "as above"}, {"step": "CO* → CO(g)", "times": "4", "values": "as above"}, {"step": "CH* → C* + H*", "values": "as above"}, {"step": "2 H* → H2*, with no saddle by assumption", "times": "7/2", "values": "as above"}, {"step": "H2* → H2(g)", "times": "7/2", "values": "as above"}, {"step": "Rh* → Rh(s)", "values": "as above"}]}, "by_thermodynamics": {"about": "Each reactant's most favourable overall reaction by itself or with the film, whatever its rate, among the calculated solids and this network's gases, by rev-vdW-DF2's free energy at 300 °C.", "Rh(acac)(CO)2": {"reaction": "Rh(acac)(CO)2(g) → Rh(s) + 13/4 C(s) + 2 CO2(g) + 7/4 CH4(g)", "electronic energy, and free energy at 200, 300 and 400 °C with each gas at 1 bar, in eV": {"rev-vdW-DF2": [-2.56, -4.16, -4.47, -4.76], "r²SCAN+rVV10": [-2.56, -4.16, -4.46, -4.75], "optB88-vdW": [-2.48, -4.07, -4.38, -4.67], "RPBE": [-2.2, -3.8, -4.1, -4.4]}, "agreement": "The functionals agree on the sign at 300 °C, where they differ by up to 0.37 eV, or 9% of its mean size."}, "H2": "none"}, "decomposition_in_the_gas": {"method": "Single points in Gaussian bases in our DFT code, on PBE0-D3(BJ) structures, for the single steps that a search with the learned potential OrbMol-v2 found likeliest. Saddles have transition-state theory's rates, and bonds that break without one a ceiling, from rejoining at every collision. The rates are for 10 Pa of the vapour in 100 Pa of N2, and are forward ones alone, so less is lost where the products rejoin. Surfaces, chains and routes of several steps aren't counted, and can be far faster. Against 5 measured rates of silanes' and aluminium alkyls' eliminations at high pressure, the rates were off by a mean factor of 18.1 in ωB97M-V, 19.8 in PBE0-D3(BJ) and 86.0 in r²SCAN-D4. As free-energy barriers, in ωB97M-V, 8 differences between them of over 0.2 eV (0.68 on average) were 29% off, and 100% had the right sign. So ωB97M-V missed our pass mark (tenfold, with differences under 50% off and 85% right in sign). No transition metal's rate was checked, nor the slowing at low pressure. These rates aren't in the simulation.", "Rh(acac)(CO)2": {"no_result": "It isn't given here."}, "H2": {"fastest_at_400_°C": "H2 → 2 H", "log10 of a ceiling on the calculated channels' forward rate per second at 200, 300 and 400 °C": {"ωB97M-V": [-39.8, -31.6, -25.8], "PBE0-D3(BJ)": [-38.0, -30.1, -24.5], "r²SCAN-D4": [-39.4, -31.3, -25.6], "ωB97M(2)": [-39.8, -31.6, -25.8], "CCSD(T)": [-40.2, -31.9, -26.1]}}}}, "simulated_growth": {"about": "Simulated every 25 °C. Growth is the metal's atoms a nm² in the last cycle, and counts from 0.15. It's unlimited, as in chemical vapour deposition, if it's over 30 or if a dose of the precursor by itself still deposits over a quarter as much after 200 to 1,900 s of it, on the shared steps, which lack any traps or routes that this cycle's add. That deposit may then still be changing, by tenfold or more. What one reactant deposits otherwise is named at about that share, and etching is a net loss of the metal. Such rates assume an endless supply of gas. Self-limited growth needn't be saturated, since the cycle may clear the residues that stop a reactant by itself. A window is where growth is self-limited, the metal's share of the deposit is within 9 at.% of the film's, the precursor doesn't go on depositing with its residues, and no foreign solid is named. One is named only if it's favoured at the end of every dose (in unlimited growth, of the precursor's), among the elements and the incomplete set of compounds, nearly all binary, that were calculated. The face also has to hold over one atom a nm² of each of its foreign elements, even if only in whole ligands, so a solid may be favoured within a window too. Of several, the one that gains most for each of its atoms is named, though another may be more stable. All four functionals put every checked deposition from a halide, a carbonyl or RuO4 too far uphill, by about half of its enthalpy's mean size, so a lack of growth, or etching, may be false even where they agree.", "doubt": "The precursor's carbon has no sink in the model's main runs, so any that stays shuts the face, and limits the growth by assumption. A lack of deposition by the precursor alone, or a window's upper end, is therefore no sign that it's stable. In the other limit, if its carbon can also become graphite with no barrier, which may be too easy, the precursor alone first goes on depositing at 125 °C in rev-vdW-DF2. Only bare C atoms and chains become graphite, so any other fragments can jam the face, and delay that by over 100 K. Near or below the simulated amounts of C*, DFT's layers rebuild the face or react, so their saturation is unsure, and a real face may go on reacting. Whether rev-vdW-DF2 has a window rests on which adsorbates are assumed to crowd each other.", "rev-vdW-DF2": {"outcomes": {"50 to 100 °C": "no growth of Rh, with solid C favoured", "125 °C": "self-limited growth", "150 °C": "self-limited growth, with solid C favoured", "175 to 650 °C": "self-limited growth"}, "°C": [100, 150, 200, 250, 300, 350, 400], "Rh in a cycle": [0.093, 1.1, 1.6, 2.0, 2.0, 1.9, 1.8], "Rh from the precursor alone, with no sink for its carbon": [0.0092, 0.02, 0, 0, 0, 0, 0], "Rh from the precursor alone, if its residues can form solids, and its carbon graphite, with no barrier": [0.0055, 1.6, 5.9, 91, 1600, 15000, 83000], "still_changing_in_the_last_cycle": "50 °C", "C left in broken ligands by its first dose": [10, 13, 11, 12, 12, 12, 12], "at_100_°C_where_the_cycles_give_no_growth": {"left_on_each_nm2": {"CO*": 8.7, "C*": 0.48, "H*": 0.42, "CC(O)CHCO*": 0.31}, "most_limiting_step": "CO* → CO(g), in the dose and purge of Rh(acac)(CO)2. Its barrier on the bare face is 2.12 eV. Made ten times faster both ways, it raises the growth a few cycles later from 0.093 to 0.32, the most of 15 tried that pile up no residue. Over the last 20 of 200 more cycles the mean growth is 0.36 with that haste, and 0.093 without."}}, "r²SCAN+rVV10": {"outcomes": {"50 °C": "no growth of Rh, with solid C favoured", "75 to 125 °C": "no growth of Rh", "150 to 650 °C": "self-limited growth"}, "°C": [100, 150, 200, 250, 300, 350, 400], "Rh in a cycle": [0.026, 0.33, 1.7, 2.1, 2.4, 2.4, 2.4], "Rh from the precursor alone, with no sink for its carbon": [0, 0, 0, 0, 0, 0, 0], "Rh from the precursor alone, if its residues can form solids, and its carbon graphite, with no barrier": [0, 0.013, 3.5, 12, 160, 1700, 15000], "C left in broken ligands by its first dose": [10, 11, 16, 11, 12, 12, 12], "at_125_°C_where_the_cycles_give_no_growth": {"left_on_each_nm2": {"CO*": 9.4, "H*": 4.9, "CC(O)CHCO*": 0.27, "C*": 0.18}, "most_limiting_step": "CO* → CO(g), in the dose and purge of Rh(acac)(CO)2. Its barrier on the bare face is 2.33 eV. Made ten times faster both ways, it raises the growth a few cycles later from 0.06 to 0.28, the most of 12 tried that pile up no residue. Over the last 20 of 200 more cycles the mean growth is 0.29 with that haste, and 0.06 without."}}, "optB88-vdW": {"outcomes": {"50 to 100 °C": "no growth of Rh, with solid C favoured", "125 to 650 °C": "self-limited growth, with solid C favoured"}, "°C": [100, 150, 200, 250, 300, 350, 400], "Rh in a cycle": [0.11, 1.1, 2.6, 2.5, 2.5, 2.3, 2.2], "Rh from the precursor alone, with no sink for its carbon": [0.009, 0, 0, 0, 0, 0, 0], "Rh from the precursor alone, if its residues can form solids, and its carbon graphite, with no barrier": [0.0093, 0.096, 4.3, 40, 760, 10000, 82000], "C left in broken ligands by its first dose": [11, 16, 14, 12, 12, 12, 12], "at_100_°C_where_the_cycles_give_no_growth": {"left_on_each_nm2": {"CH2C(O)CHC(C)O*": 3.1, "CO*": 0.42, "CC(O)CHCO*": 0.37}, "most_limiting_step": "acac* + H* → Hacac*, in the dose and purge of H2. Its barrier on the bare face is 0.91 eV. Made ten times faster both ways, it raises the growth a few cycles later from 0.11 to 0.29, the most of 7 tried that pile up no residue. Over the last 20 of 200 more cycles the mean growth is 0.29 with that haste, and 0.12 without."}}, "RPBE": {"outcomes": {"50 to 600 °C": "no growth of Rh, with solid C favoured", "625 to 650 °C": "no growth of Rh"}, "°C": [100, 150, 200, 250, 300, 350, 400], "Rh in a cycle": [0.012, 0.034, 0.048, 0.043, 0.036, 0.029, 0.024], "Rh from the precursor alone, with no sink for its carbon": [0, 0, 0, 0, 0, 0, 0], "Rh from the precursor alone, if its residues can form solids, and its carbon graphite, with no barrier": [0.13, 1.7, 1.7, 2.6, 1.1, 0.52, 0.28], "C left in broken ligands by its first dose": [5.7, 4.3, 5.2, 5.8, 5.3, 4.8, 4.5], "at_400_°C_where_the_cycles_give_no_growth": {"left_on_each_nm2": {"C*": 6.8}, "most_limiting_step": "CH3* + H* → CH4*, in the dose and purge of H2. Its barrier on the bare face is 0.46 eV. Made ten times faster both ways, it raises the growth a few cycles later from 0.024 to 0.11, the most of 21 tried that pile up no residue. Over the last 20 of 200 more cycles the mean growth is 0.12 with that haste, and 0.024 without."}}, "rev-vdW-DF2, if every adsorbate crowds every other": {"50 to 100 °C": "no growth of Rh, with solid C favoured", "125 to 350 °C": "self-limited growth, with solid C favoured", "375 to 650 °C": "no growth of Rh"}}, "one_simulated_cycle": {"about": "Cycle 3 of rev-vdW-DF2's simulation at 275 °C, on each nm². Only the largest amounts are given.", "doses": [{"dose": "Rh(acac)(CO)2", "gases_given_off_less_taken_up": {"CO(g)": 7.9, "H2(g)": 6.9, "Rh(acac)(CO)2(g)": -2.0}, "left_after_its_purge": {"C*": 12}}, {"dose": "H2", "gases_given_off_less_taken_up": {"H2(g)": -12, "CH4(g)": 5.8, "C2H4(g)": 0.063}, "left_after_its_purge": {"C*": 6.1}}]}, "simulated_window_up_to_400_°C": {"rev-vdW-DF2": "125 and 175 to 400 °C", "r²SCAN+rVV10": "150 to 400 °C", "optB88-vdW": "none", "RPBE": "none", "agreement": "The functionals disagree on whether there is one.", "rev-vdW-DF2, if every adsorbate crowds every other": "none", "what the precursor's own deposition leaves of each window if its carbon can also become graphite with no barrier": {"rev-vdW-DF2": "none", "r²SCAN+rVV10": "150 °C"}, "caveat": "Within rev-vdW-DF2's window, a long dose of the precursor by itself favours solid C. It might go on decomposing on that solid, which the model can't show, so a real window may end far lower.", "solids_within_a_cycle": "At 275 °C rev-vdW-DF2 favours solid C after Rh(acac)(CO)2, by 0.77 eV an atom. The model keeps such atoms on top, for another dose to remove, so a real film may be less pure, or that solid.", "self-limited growth, without the window's other conditions": {"rev-vdW-DF2": "125 to 400 °C", "r²SCAN+rVV10": "150 to 400 °C", "optB88-vdW": "125 to 400 °C", "RPBE": "none"}}}